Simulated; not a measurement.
{"formula": "Ag2SnTe2Se", "space_group": "Cmc2_1", "property": "refractive index and optical absorption", "method": {"name": "r²SCAN with spin–orbit coupling, by independent particles, with the shift that would give HSE06's gap without the coupling, and without excitons, local fields or phonons", "program": "dft"}, "notes": ["Optical spectrum by independent particles, in the DFT code with r²SCAN and spin–orbit coupling, on the structure that r²SCAN+rVV10 relaxed, without excitons, local fields or phonons. Each transition is smeared by 0.1 eV, which limits how well an onset is placed.", "The remaining notes are on the crystal's structure and ground state.", "The ground state's two gaps alone don't show whether spin–orbit coupling has inverted the bands.", "r²SCAN+rVV10 puts Cu's and Ag's filled d levels too high, so such a compound's gap is typically 0.6 to 1.1 eV too narrow, and can close."], "caution": "Some of these results are doubtful; see the notes after them.", "structure": {"cell": {"a": 13.449, "b": 7.629, "c": 7.246}, "sites": [["Ag", "8b", 0.1559, 0.1683, 0], ["Sn", "4a", 0, 0.3402, 0.494], ["Te", "8b", 0.1681, 0.1746, 0.379], ["Se", "4a", 0, 0.3385, 0.8631]], "relaxed_in": "r²SCAN+rVV10", "starting_structure": "a calculated one from the Alexandria database"}, "values": {"refractive_index_at_589_nm": null, "onset_of_direct_absorption_at_1_per_μm_eV": null}, "ground_state": {"method": "r²SCAN+rVV10", "program": "dft", "energy_above_hull_meV_per_atom": 58, "magnetic_order": "none"}, "notes_on_the_results": {"notes": ["Since the unshifted direct gap with the coupling is so narrow, none of the figures in these notes is given as a value.", "Every transition is moved up by 0.34 eV, which without the coupling would make the least direct gap 0.54 eV, as in HSE06. The coupling narrows r²SCAN's least direct gap by 0.09 eV, to 0.11 eV, which the shift makes 0.45 eV. It narrows r²SCAN's band gap by 0.09 eV, and the same change turns the 0.54 eV in HSE06 into 0.45 eV.", "Averaged over polarisations, absorption reaches 1 per μm (10⁴ cm⁻¹) at 0.47 eV, which is 0.02 eV above the band gap of 0.45 eV, and 10 per μm at 1.23 eV. At 589 nm (2.10 eV) it is 19 per μm.", "The polarisations' onsets lie close together: their spread, from where one reaches 1 per μm to where all do, is 0.03 eV.", "Up to 7 eV, the mean ε₂ has peaks of 6.3 at 1.5 eV, 6.8 at 2.4 eV, 8.3 at 3.9 eV and 8.5 at 5.7 eV.", "With the ions held, the mean permittivity is 12.03 in the static limit, for a long-wave index of 3.47 and a birefringence of 0.238. At 589 nm the mean refractive index is 3.11 (3.11 along a, 2.93 along b and 3.30 along c), with a birefringence of 0.368. That photon's energy lies above the direct gap, so the index there is the real part of a complex one, and can change fast with the wavelength. The mean index doesn't rise from 656 nm to 486, where it is 3.06 and 2.75, so it has no Abbe number.", "Sunlight (AM1.5G) offers 66.8 mA/cm² above the band gap of 0.45 eV, of which a film 500 nm thick on a mirror, with no reflection at its front, absorbs 65.8. With only the radiative loss of a perfect absorber with that gap, the film's efficiency would be 11.8%.", "Without the coupling, by the same functional and shift, absorption would reach 1 per μm at 0.54 eV, which is at its band gap of 0.54 eV; the spread between polarisations would be 0.15 eV; at 589 nm the absorption would be 21 per μm and the index 3.15; the film's efficiency would be 16.2%.", "The shift exceeds the unshifted direct gap with the coupling, so the strength of the absorption near the edge is uncertain. The coupling could be strong enough here to have inverted the bands, which this crystal's symmetry wouldn't show. If it has, this isn't an ordinary insulator's spectrum. With the coupling the unshifted direct gap is under 0.15 eV. In this sum one k-point at so narrow a gap stands for its whole cell of the mesh, or is missed, so the absorption near the edge and the permittivity can be out several times over."], "on_the_method": {"known_error": "Our tests don't cover a spectrum that fails its checks."}}, "run_times": {"this_property": ["r²SCAN single point, 2 runs (12 atoms): 32 s (36 k-points) and 43 s (5×5×5 k-mesh) on 4 vCPUs (Intel Xeon).", "r²SCAN single point with band energies, 2 runs (12 atoms, 72 k-points): 37 s (bands at 11 k-points) and 3.5 min (bands at 76 k-points) on 4 vCPUs.", "HSE06 single point with band energies, 2 runs (12 atoms, 48 k-points, bands at 4 k-points): 67 s to 3.1 min each on 16 vCPUs (AMD EPYC).", "HSE06 single point (12 atoms, 48 k-points): 9.0 min on 16 vCPUs (AMD EPYC 7R43).", "r²SCAN+SOC single point with band energies (12 atoms, 48 k-points, with a search for the band edges over many further k-points): 47 s on 16 vCPUs (AMD EPYC).", "r²SCAN+SOC ground state and band symmetries (12 atoms, 4×4×4 k-mesh): 2.5 min on 16 vCPUs (AMD EPYC).", "r²SCAN+SOC single point with independent-particle optics (12 atoms, 162 k-points, 1,296-point k-mesh for the optics, 130 empty bands): 39 min on 32 vCPUs (AMD EPYC).", "r²SCAN single point with independent-particle optics (12 atoms, 162 k-points, 1,296-point k-mesh for the optics, 65 empty bands): 6.0 min on 16 vCPUs (AMD EPYC).", "r²SCAN single point with independent-particle optics (12 atoms, 96 k-points, 65 empty bands): 41 min on 4 vCPUs (AMD EPYC).", "Together these used 30 vCPU-hours."]}}